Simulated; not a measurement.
{"formula": "C4H6CuN6Na2O4", "space_group": "P2/c", "property": "Bader charges", "method": {"name": "r²SCAN+rVV10, with Bader's analysis of the density", "program": "our DFT code", "known_error": "In our tests on over 100 crystals, our DFT code's and VASP's mean charges of an element differed by 0.01 e in the median, and by about 0.3 e at most, in perchlorates, where our DFT code's match a calculation with all the electrons."}, "notes": ["Sites are numbered by element in the order of the structure's list, and are given only where an element's atoms differ by 0.05 e or more.", "A Bader charge is not an oxidation state: in a salt it's usually smaller, and in an alloy it also counts how the atoms share the space.", "Our own script averages the atoms' charges, and gives any maximum of the density on a bond between two like atoms of a non-metal or metalloid to those atoms.", "The remaining notes are on the crystal's structure and ground state.", "r²SCAN makes azides too stable beside N₂. So an azide can seem stable though the real one would release energy by giving off N₂.", "r²SCAN binds monovalent Cu in oxides too weakly against divalent Cu and the metal, by about 0.1 eV for each Cu atom in our test against measurement. So it makes Cu₂O unstable against CuO and Cu, though the real one is stable.", "Without a U, the gap in r²SCAN+rVV10 of a compound with moments on an open d shell can be several times too narrow.", "r²SCAN+rVV10 can choose the wrong magnetic order, or give one to a crystal that really has none."], "structure": {"cell": {"a": 6.624, "b": 7.781, "c": 11.137, "beta": 121.68}, "sites": [["Na", "4g", 0.2238, 0.1522, 0.1077], ["Cu", "2e", 0, 0.8813, 0.25], ["C", "4g", 0.3034, 0.1349, 0.4163], ["C", "4g", 0.4018, 0.2797, 0.5209], ["O", "4g", 0.1205, 0.0568, 0.4019], ["O", "4g", 0.3954, 0.0936, 0.3473], ["N", "4g", 0.0096, 0.2827, 0.6227], ["N", "4g", 0.1011, 0.4212, 0.6582], ["N", "4g", 0.1891, 0.4452, 0.1871], ["H", "4g", 0.2763, 0.3865, 0.4794], ["H", "4g", 0.4207, 0.2399, 0.6202], ["H", "4g", 0.4286, 0.323, 0.9615]], "relaxed_in": "r²SCAN+rVV10", "starting_structure": "a measured one from the Crystallography Open Database"}, "values": {"mean_charges_e": {"Na": 0.9, "Cu": 1.13, "C": 0.83, "O": -1.29, "N": -0.23, "H": 0.05}, "charges_of_unlike_sites_e": {"C1": 1.69, "C2": -0.03, "N1": -0.38, "N2": -0.22, "N3": -0.1}, "mean_basin_volumes_Å3": {"Na": 8.6, "Cu": 11.6, "C": 7.3, "O": 15.5, "N": 14.4, "H": 6.3}}, "ground_state": {"method": "r²SCAN+rVV10", "program": "our DFT code", "energy_above_hull_meV_per_atom": 264, "magnetic_order": "antiferromagnetic"}, "run_times": {"this_property": ["Our DFT code, r²SCAN+rVV10 single point with Bader charges (46 atoms, 80 k-points, spin-polarised): 1.8 min on 16 vCPUs (AMD EPYC)."]}}